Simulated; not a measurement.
{"formula": "BiCu2InSe4", "space_group": "I-42m", "property": "relaxed structure and formation energy", "method": {"name": "r²SCAN+rVV10", "program": "dft"}, "notes": ["A learned potential took the relaxation's first steps, and DFT finished it. No distortion of lower symmetry was looked for, except any that an order of spins or orbitals brings, so the crystal may be unstable against one.", "The values with spin–orbit coupling rest on a further run, with no atom moved. All the others leave it out. In our tests on four compounds of Pb, formation energies lay 0.12 eV per atom below measured enthalpies on average without the coupling, and 0.03 below with it.", "The hull is built from a list of measured and predicted phases of these elements, in the same method. Most of those were relaxed by a learned potential and then loosely by DFT, which in a few left the potential's cell as it was.", "In our tests the cohesive energies of 22 transition metals missed by 0.4 eV per atom on average, and a compound carries its elements' errors in proportion.", "Without spin–orbit coupling, which lowers free atoms of Tl, Pb, Bi and Po, the cohesive energy is too high.", "Our list of phases has no other structure of this formula, so none was compared.", "r²SCAN+rVV10 puts Cu's and Ag's filled d levels too high, so such a compound's gap is typically 0.6 to 1.1 eV too narrow, and can close.", "With spin–orbit coupling a gap in r²SCAN+rVV10 is usually too narrow, so it needn't be nearer the real one than the gap without."], "caution": "Some of these results are doubtful; see the notes after them.", "values": {"formation_energy_eV_per_atom": -0.344, "energy_above_hull_meV_per_atom": 90, "cohesive_energy_eV_per_atom": 3.38, "band_gap_eV": 0.82, "gap_is_direct": false, "least_direct_gap_eV": 1.09, "density_g_per_cm3": 6.17, "volume_Å3_per_atom": 25.8, "magnetic_order": "none", "formation_energy_with_spin_orbit_eV_per_atom": -0.321, "band_gap_with_spin_orbit_eV": 0.44, "least_direct_gap_with_spin_orbit_eV": 0.73, "dimensions_of_bonding": 3, "is_polar": false, "nearest_neighbours_Å": {"Cu–Se": 2.42, "In–Se": 2.61, "Bi–Se": 2.83}, "neighbours": {"Bi": "4 Se at 2.83 Å [BiSe₄ tetrahedron, angles 105 to 112°]", "Cu": "4 Se at 2.42 Å [CuSe₄ tetrahedron, angles 104 to 121°]", "In": "4 Se at 2.61 Å [InSe₄ tetrahedron, angles 98 to 116°]", "Se": "2 Cu at 2.42 Å, 1 In at 2.61 Å and 1 Bi at 2.83 Å"}, "lowest_mixture_of_other_formulas": [{"formula": "CuInSe2", "space_group": "I-42d", "share_of_atoms": 0.5, "formation_energy_eV_per_atom": -0.537, "structure_is_from": "the Materials Project"}, {"formula": "Bi2Se3", "space_group": "R-3m", "share_of_atoms": 0.312, "formation_energy_eV_per_atom": -0.439, "structure_is_from": "the Materials Project"}, {"formula": "Cu3Se2", "space_group": "P-42_1m", "share_of_atoms": 0.156, "formation_energy_eV_per_atom": -0.182, "structure_is_from": "the Materials Project"}, {"formula": "Cu", "share_of_atoms": 0.031}], "energy_above_that_mixture_meV_per_atom": 90}, "structure": {"cell": {"a": 5.967, "c": 11.597}, "sites": [["Bi", "2a", 0, 0, 0], ["Cu", "4d", 0, 0.5, 0.25], ["In", "2b", 0, 0, 0.5], ["Se", "8i", 0.233, 0.233, 0.3522]], "relaxed_in": "r²SCAN+rVV10", "before_relaxation": {"source": "a calculated one from the Alexandria database", "space_group": "I-42m", "cell": {"a": 6.049, "c": 11.805}, "sites": [["Bi", "2a", 0, 0, 0], ["Cu", "4d", 0, 0.5, 0.25], ["In", "2b", 0, 0, 0.5], ["Se", "8i", 0.2346, 0.2346, 0.3525]]}}, "notes_on_the_results": {"notes": ["In a separate calculation of its elastic constants at 0 K, a strain lowered the structure's energy, so it came out mechanically unstable. These values are for it undistorted.", "Through its 4 Se, Bi shares corners with 8 Cu and 4 In. Through its 4 Se, Cu shares corners with 4 Bi, 4 Cu (Cu–Se–Cu 121°) and 4 In. Through its 4 Se, In shares corners with 4 Bi and 8 Cu.", "The formation energy is relative to rhombohedral Bi, fcc Cu, fcc In and trigonal Se.", "No moments survive from a start with parallel spins.", "The band gap is indirect, from a point near k = (0.36, 0, 1) to a point near k = (0, 0, 0.77). The least direct gap lies at a point near k = (0.04, 0, 0.48). Here k is in the reciprocal axes of the conventional cell."], "on_the_method": {"known_error": "On compounds with a large volume per atom in our tests, it missed measured formation enthalpies by 0.06 eV per atom and volumes by 1.7% on average. Its competing phases and elements may have used any of our builds. Put on one zero, their energies agreed within 0.13 meV per atom in nine of ten, but about one magnetic run in fifty ended in another state."}}, "run_times": {"relaxation_and_ground_state": ["The learned potential PET-MAD, first guess at the structure, which DFT may not use (8 atoms): 10 s on 4 vCPUs (AMD EPYC).", "r²SCAN+rVV10 single point, 4 runs (8 atoms): from 9 s (75 k-points) to 16 s (256 k-points) on 4 vCPUs (AMD EPYC), summing to 53 s.", "r²SCAN+rVV10 relaxation (8 atoms, 5×5×5 k-mesh, 5 steps): 21 s on 4 vCPUs (AMD EPYC).", "r²SCAN+rVV10 single point with band energies, 3 runs (8 atoms, 147 k-points): from 14 s (bands at 24 k-points) to 24 s (bands at 70 k-points) on 4 vCPUs (AMD EPYC), summing to 52 s.", "r²SCAN+rVV10+SOC single point with band energies, 2 runs (8 atoms, 75 k-points): 10 s (bands at 11 k-points) and 14 s (with a search for the band edges over many further k-points) on 16 vCPUs (AMD EPYC).", "Together these used 15 vCPU-minutes."]}}